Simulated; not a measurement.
{"formula": "Ba2AgZn4Al3", "space_group": "P-4m2", "property": "optical response and colour of a metal", "method": {"name": "r²SCAN", "program": "dft", "known_error": "In our tests on 21 metals, its reflectance near 633 nm missed the measured one by 4 percentage points in the median, but by 19 to 28 in copper, TiN and AuAl₂, and in an earlier test by 38 in VN."}, "notes": ["The spectrum is that of independent particles, without local fields or spin–orbit coupling. The free electrons' damping isn't calculated, but taken as 0.1 eV. The transitions between bands are smeared by 0.1 eV, and their lifetimes, which would smooth peaks and dips, are left out.", "A reflectance is a flat surface's at normal incidence, and the colour is that of its mirror reflection in daylight. They and ε are means over polarisations. The film is free-standing and has that mean ε, and the sunlight is AM1.5G. The sphere is far smaller than the wavelength, and a value for a range is a mean over photon energy.", "The lowest plasmon is taken as the first energy at which ε₁ rises through zero with an ε₂ under 2, or under 5 if that zero is sharp. The strongest peak of energy loss can lie far higher. Over 8 eV ε₁ often grazes zero, so the plasmon can be many eV wide, and another zero could have counted. Its energy hasn't been tested against measurement."], "values": {"unscreened_plasma_energy_of_free_electrons_eV": 4.22, "least_unscreened_plasma_energy_over_polarisations_eV": 3.42, "polarisation_of_plasmon_and_onset": "across c", "lowest_plasmon_eV": 10.84, "interband_onset_eV": null, "reflectance_percent": {"450 nm": 53, "550 nm": 57, "633 nm": 59, "650 nm": 60}, "permittivity_at_633_nm": {"ε1": -4.8, "ε2": 18}, "interband_ε2": {"0.5 eV": 71, "0.75 eV": 46, "1 eV": 31, "1.25 eV": 21, "1.5 eV": 21, "2 eV": 18, "3 eV": 11, "5 eV": 4.1}, "plasmonic_quality_−ε1/ε2_at_633_nm": 0.27, "colour_CIELAB": {"L*": 80, "a*": 2, "b*": 4, "C*": 4}, "sunlight_absorbed_by_an_opaque_piece_percent": 37, "daylight_through_a_10_nm_film_percent": 27, "width_of_hyperbolic_range_eV": 0.0, "absorption_of_a_small_sphere_in_water_um2_per_um3": {"400 to 700 nm": 19, "700 to 1350 nm": 5.5}, "mean_interband_ε2_from_800_to_2500_nm": 35}, "structure": {"cell": {"a": 4.598, "c": 10.76}, "sites": [["Ba", "2g", 0, 0.5, 0.2517], ["Ag", "1a", 0, 0, 0], ["Zn", "1c", 0.5, 0.5, 0.5], ["Zn", "1d", 0, 0, 0.5], ["Zn", "2g", 0, 0.5, 0.8739], ["Al", "1b", 0.5, 0.5, 0], ["Al", "2g", 0, 0.5, 0.6236]], "relaxed_in": "r²SCAN", "starting_structure": "a calculated one from the Alexandria database"}, "ground_state": {"method": "r²SCAN", "program": "dft", "energy_above_hull_meV_per_atom": 59, "magnetic_order": "none"}, "notes_on_the_results": {"notes": ["The free electrons' plasma energy is 4.22 eV (4.6 across c and 3.4 along c). The plasmon is given for light polarised across c, where the crystal conducts best. With the transitions between bands, the lowest plasmon lies at 10.84 eV, where that polarisation's ε₁ rises through zero and ε₂, with the free electrons' part, is 0.64.", "For light polarised across c, the ε₂ of the transitions between bands is already over 1 at 0.3 eV, the lowest energy that is looked at, so no onset is given. A clear window, in which it stays under 1 just above the plasmon, is looked for only where the plasmon lies under 5 eV.", "The absorption of a small sphere of it in water has no strong, clear peak between 0.5 and 5 eV, but rises to 129 μm² per μm³ by 5 eV. The sphere's plasmon needs ε₁ near −3.5 and a small ε₂.", "From 2.52 eV to 3.17 eV, ε₁ is negative for one polarisation and positive for another. But to count as hyperbolic it has to be larger in size than ε₂ in both, and no such range is 0.05 eV wide. Within that stretch it comes nearest at 2.96 eV, where ε is −6.3 + 11i across c and 0.78 + 11i along c."]}, "run_times": {"this_property": ["r²SCAN single point with independent-particle optics (10 atoms, 256 k-points, 128-point k-mesh for the optics, 125 bands, k·p interpolation between the k-points): 91 s on 4 vCPUs (AMD EPYC)."]}}